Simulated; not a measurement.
{"formula": "Rh", "space_group": "Fm-3m", "property": "lattice thermal conductivity", "of": {"temperature_K": 300}, "method": {"name": "the phonons' Boltzmann equation with three-phonon, four-phonon and isotope scattering but none by electrons, and wave-like tunnelling between branches, on forces from r²SCAN", "program": "The DFT code, phono3py 4.13 and FourPhonon 1.3, with our own scripts for the force constants", "known_error": "In our test on six metals, against the lattice's part in published calculations that have the electrons' scattering, three came within 15% and three were about 2 to 4 times too high, and four carbides and nitrides that we checked for their high values were 4 to 9 times too high."}, "notes": ["The conductivity is a mean over directions, for the perfect lattice as it is at 0 K, whether or not that survives to this temperature.", "The force constants were fitted to the forces in 66 randomly displaced supercells.", "In r²SCAN the crystal has no gap, or one of under 0.1 eV. Heat that electrons carry, which is most of a good metal's, is left out, and so is their scattering of phonons. In our test, InAs, InSb and black phosphorus, whose calculated gaps are under 0.1 eV, came within 13% of their measured conductivities. Cu, TiC and θ-TaN came within 15% of the lattice's part in published calculations that have that scattering, but W was 4 times as high. Al was about 2 to 3.5 times as high as published even without it.", "The strongest bonds set the cubic forces' share, which says little of a loosely held atom.", "The carriers' medians are weighted by the heat that each mode carries, and that of the free path needn't be the product of the other two. These medians follow whichever modes still carry the heat, so more scattering can raise them.", "Branches are counted from the lowest at each wavevector.", "The phonons' mesh has 29,791 wavevectors, and a listed mode's share of the heat is that of all its equivalent wavevectors together. The modes nearest Γ also stand for the longer waves that the mesh misses, so their shares, and those of the lowest frequencies, depend on the mesh. The four-phonon rates are sampled at random, so the lifetime and share of a mode that is scattered mostly that way can be far off.", "The grains' walls are taken to scatter every phonon.", "The heat capacity and the diffusivity too are the vibrations' alone.", "The supercells' electrons are smeared by 0.2 eV, which weakens any anomaly that comes from the Fermi surface.", "Wavevectors q are in the reciprocal axes of the conventional cell."], "caution": "Some of these results are doubtful; see the notes after them.", "values": {"conductivity_W_per_m_K": 50, "isotopically_pure_conductivity_W_per_m_K": 50, "conductivity_in_100_nm_grains_W_per_m_K": 32, "lattice_thermal_diffusivity_mm2_per_s": 18, "isochoric_heat_capacity_MJ_per_m3_K": 2.85, "heat_carriers": {"median_free_path_nm": 44, "median_speed_km_per_s": 2.3, "median_lifetime_ps": 15, "percent_of_heat_capacity_that_carries_half_the_heat": 13}, "frequency_below_which_heat_is_carried_cm-1": {"50%": 146, "90%": 187}, "percent_of_heat_by_frequency_cm-1": {"0 to 50": 5, "50 to 75": 3, "75 to 100": 6, "100 to 125": 14, "125 to 150": 28, "150 to 175": 29, "175 to 200": 10, "200 to 225": 6}, "percent_of_heat_by_branch": {"1": 33, "2": 34, "3": 33}, "modes_that_carry_the_most_heat": [{"branch": 3, "at": "q = (2/31, 0, 0)", "equivalent_wavevectors": 6, "frequency_cm-1": 34, "speed_km_per_s": 5.9, "lifetime_ps": 220, "percent_of_heat": 1.5}, {"branch": 3, "at": "q = (1/31, 1/31, 1/31)", "equivalent_wavevectors": 8, "frequency_cm-1": 32, "speed_km_per_s": 6.5, "lifetime_ps": 70, "percent_of_heat": 0.8}, {"branch": 3, "at": "q = (7/31, 5/31, 3/31)", "equivalent_wavevectors": 48, "frequency_cm-1": 147, "speed_km_per_s": 4.4, "lifetime_ps": 29, "percent_of_heat": 0.6}, {"branch": 3, "at": "q = (6/31, 4/31, 2/31)", "equivalent_wavevectors": 48, "frequency_cm-1": 124, "speed_km_per_s": 4.9, "lifetime_ps": 21, "percent_of_heat": 0.6}, {"branch": 3, "at": "q = (9/31, 3/31, 1/31)", "equivalent_wavevectors": 48, "frequency_cm-1": 147, "speed_km_per_s": 4.2, "lifetime_ps": 30, "percent_of_heat": 0.6}, {"branch": 3, "at": "q = (8/31, 4/31, 2/31)", "equivalent_wavevectors": 48, "frequency_cm-1": 144, "speed_km_per_s": 4.2, "lifetime_ps": 28, "percent_of_heat": 0.6}, {"branch": 3, "at": "q = (5/31, 5/31, 3/31)", "equivalent_wavevectors": 24, "frequency_cm-1": 130, "speed_km_per_s": 4.9, "lifetime_ps": 44, "percent_of_heat": 0.6}, {"branch": 3, "at": "q = (7/31, 5/31, 1/31)", "equivalent_wavevectors": 48, "frequency_cm-1": 137, "speed_km_per_s": 4.3, "lifetime_ps": 23, "percent_of_heat": 0.6}], "heat_capacity_weighted_anharmonic_linewidth_percent_of_frequency": 0.35, "cubic_forces_at_classical_thermal_displacements_percent_of_harmonic": 15, "four_phonon_percent_of_heat_carrying_phonons_scattering": 31, "tunnelling_percent_of_conductivity": 0}, "measured": ["Measured: thermal conductivity 150 W/(m K) (at STP).", "Measured: thermal conductivity 150 W/(m K) (293 K)."], "structure": {"cell": {"a": 3.8}, "sites": [["Rh", "4a", 0, 0, 0]], "relaxed_in": "r²SCAN", "starting_structure": "a measured one from the Crystallography Open Database"}, "ground_state": {"method": "r²SCAN", "program": "dft", "energy_above_hull_meV_per_atom": 0, "magnetic_order": "none"}, "notes_on_the_results": {"notes": ["Its phonons live so long that scattering by electrons, which is left out, may well dominate. So the conductivity may be several times too high, and fall too fast with temperature.", "The conductivity would be 190% higher without four-phonon scattering, and 24% lower in the relaxation-time approximation. The rise without four-phonon scattering is more than those collisions' share suggests, partly since it rests on modes with little other scattering, which are sampled coarsely.", "A separate calculation of its harmonic spectrum, by frozen waves, found no imaginary mode at its own wavevectors.", "The remaining notes are on the crystal's structure and ground state.", "Learned potentials relaxed some other structures of this formula and put them higher, and DFT didn't calculate them, so one may still be lower."]}, "run_times": {"this_property": ["Drawing of randomly displaced supercells: 1 s on 4 vCPUs (AMD EPYC).", "r²SCAN single point, 70 runs: from 12 s (16 atoms, 90 k-points) to 2.2 min (30 atoms, 128 k-points) on 16 vCPUs, summing to 44 min.", "phono3py and FourPhonon, phonon Boltzmann transport with three-phonon scattering and randomly sampled four-phonon processes, after a fit of force constants to given forces (1 atom, 29,791 three-phonon q-points): 4.3 min on 16 vCPUs (Intel Xeon).", "Together these used 13 vCPU-hours."]}}